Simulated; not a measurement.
{"formula": "Sc2Ag8Zn", "space_group": "C2/m", "property": "plasma frequency and Fermi velocity", "method": {"name": "r²SCAN", "program": "The DFT code and BoltzTraP2 26.3.1", "known_error": "In our tests on 28 metals, its plasma frequencies missed the measured ones by 13% in the median and were mostly too high, most of all in the magnets Fe and FeSn, at 1.7 and 2.6 times the measured."}, "notes": ["BoltzTraP2 interpolated the bands from 783 irreducible k-points. The sums over the Fermi surface are at 300 K, without spin–orbit coupling. The plasma frequency is Drude's, unscreened. All electrons are taken to have one mean free path λ, which isn't calculated. Correlations that make electrons heavier are left out."], "values": {"plasma_frequency_eV": 4.35, "rms_fermi_velocity_1e5_m_per_s": 5.72, "resistivity_times_mean_free_path_1e-16_ohm_m2": 15.8, "lowest_plasma_frequency_eV": 3.94, "highest_plasma_frequency_eV": 4.56, "resistivity_times_mean_free_path_along_best_axis_1e-16_ohm_m2": 14.7, "resistivity_times_mean_free_path_along_worst_axis_1e-16_ohm_m2": 18.3}, "structure": {"cell": {"a": 13.327, "b": 4.763, "c": 7.287, "beta": 122.1}, "sites": [["Sc", "4i", 0.2749, 0, 0.197], ["Ag", "4i", 0.0862, 0, 0.744], ["Ag", "4i", 0.181, 0, 0.4723], ["Ag", "4i", 0.3688, 0, 0.9124], ["Ag", "4i", 0.457, 0, 0.6412], ["Zn", "2a", 0, 0, 0]], "relaxed_in": "r²SCAN", "starting_structure": "a calculated one from the Alexandria database"}, "ground_state": {"method": "r²SCAN", "program": "dft", "energy_above_hull_meV_per_atom": 73, "magnetic_order": "none"}, "notes_on_the_results": {"notes": ["The plasma frequency is 4.56 eV at 5° from the normal to the bc plane, 4.53 along b and 3.94 at 5° from c, with a root mean square of 4.35. On their own k-mesh, these sums have 0.39 states per eV and atom at the Fermi level.", "The resistivity times λ is 14.7 × 10⁻¹⁶ Ω m² along b, 14.8 at 3° from the normal to the bc plane and 18.3 at 3° from c, with a harmonic mean of 15.8."]}, "run_times": {"this_property": ["r²SCAN single point with band energies, 5 runs (11 atoms, 256 k-points): from 13 s (bands at 112 k-points) to 33 s (bands at 783 k-points) on 16 vCPUs, summing to 2.0 min.", "BoltzTraP2, band interpolation and Boltzmann transport, 3 runs (11 atoms, 6 bands): from 8 s (112 irreducible k-points) to 10 s (783 irreducible k-points) on 4 vCPUs (AMD EPYC), summing to 28 s.", "Together these used 34 vCPU-minutes."]}}